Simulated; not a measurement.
{"formula": "Hf3VS8", "space_group": "C2/m", "property": "orbital make-up of the electronic states", "method": {"name": "r²SCAN+rVV10, with Löwdin's projections of the states", "program": "our DFT code", "known_error": "In our tests on 61 crystals, our DFT code and VASP agreed within 0.05 eV on a centre and 1 point on a share nine times in ten, but another choice of orbitals often changes a share by 10 to 60% of itself, and typically moves a centre by 0.1 eV, or by 0.3 for an early metal's d and 0.7 for a metal's p."}, "notes": ["Our DFT code projects the states on free atoms' orbitals, made orthogonal by Löwdin's method, and our own script averages over energy, so counts and shares are approximate.", "A shell's centre is the mean energy of the middle 80% of its filled states, over all its element's atoms, and its marks are the means around their 10% and 90% points. Its count includes its share of the bonds, so a formally empty shell has one too.", "Energies are from the Fermi level, and states are counted down to −17 eV. A shell may have gaps between its marks, so its centre is a mean and needn't be a level. Weight in a distant band can pull a mark far out, and the centre too.", "Densities of states are of both spins, and are converged to about 5%, except beside narrow peaks and in dips. Those at the Fermi level are averaged over about 0.1 eV, so beside a steep edge they take in its tail.", "The rest of the states lies in shells that aren't named, such as most elements' outer s, or in no orbital, as between the atoms. Most metals' empty p shells aren't projected on, so their neighbours' counts and shares take in part of that weight.", "These states are calculated without spin–orbit coupling, which would split Hf 5d.", "The remaining notes are on the crystal's structure and ground state.", "r²SCAN+rVV10 can give a metal moments that are too large, or that the real one lacks, and can choose the wrong order."], "caution": "Some of these results are doubtful; see the notes after them.", "structure": {"cell": {"a": 12.325, "b": 7.121, "c": 7.266, "beta": 124.7}, "sites": [["Hf", "2a", 0, 0, 0], ["Hf", "4e", 0.25, 0.25, 0], ["V", "2b", 0, 0.5, 0], ["S", "4i", 0.2491, 0, 0.2451], ["S", "4i", 0.26, 0, 0.7616], ["S", "8j", 0.0001, 0.2606, 0.7636]], "relaxed_in": "r²SCAN+rVV10", "starting_structure": "a calculated one from the Alexandria database"}, "values": {"filled_shells": {"Hf 5d": {"electrons_per_atom": 2.6, "centre_eV": null, "lower_mark_eV": null, "upper_mark_eV": -1.7}, "V 3d": {"electrons_per_atom": 3.5, "centre_eV": -2.42, "lower_mark_eV": -5.5, "upper_mark_eV": -0.2}, "S 3p": {"electrons_per_atom": 4.5, "centre_eV": -2.58, "lower_mark_eV": -4.3, "upper_mark_eV": -0.9}}, "states_at_the_fermi_level_per_eV_per_atom": 0.072, "mean_states_per_eV_per_atom_in_ranges_from_the_fermi_level": {"−1.5 to 0 eV": 0.6, "−0.3 to 0 eV": 0.41, "0 to 0.3 eV": 0.05, "0 to 1.5 eV": 0.21}, "shares_at_the_fermi_level_percent": {"S 3p": 47, "V 3d": 46, "Hf 5d": 4, "the rest": 3}, "states_at_the_fermi_level_per_eV_per_atom_of_its_element": {"Hf 5d": 0.011, "V 3d": 0.4, "S 3p": 0.051}}, "ground_state": {"method": "r²SCAN+rVV10", "program": "our DFT code", "energy_above_hull_meV_per_atom": 67, "magnetic_order": "ferromagnetic", "kind_of_order_is_decided_in_this_method": false}, "notes_on_the_results": {"notes": ["Part of Hf 5d lies far down, among the s bands, which pull its lower mark down to −12.0 eV, and can pull its centre too, which comes out at −4.03 eV, so neither is given as a value.", "Averaged over about 0.1 eV, the curve that gives the ranges' means has 0.223 at its own Fermi level, so the figures at the Fermi level depend much on how the states are smeared and sampled.", "Within 1.5 eV of the Fermi level the density of states, per eV and atom and averaged over about 0.1 eV, is highest (1.00) at −1.45 eV. Within 1.5 eV of the Fermi level it is lowest (0.054) at +0.15 eV.", "The remaining notes are on the crystal's structure and ground state.", "The crystal's structure is within 0.1 Å of space group R-3m.", "The magnetic order is undecided, since the lowest states are too close to rank with confidence.", "The ground state's bands, in r²SCAN+rVV10, touch or overlap only slightly, and that functional can close a real gap."]}, "run_times": {"this_property": ["Our DFT code, r²SCAN+rVV10 single point with density of states (12 atoms, 384 k-points, 3,564-point k-mesh for the density of states, spin-polarised): 36 min on 16 vCPUs (Intel Xeon)."]}}